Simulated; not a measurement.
{"defect": "a dangling bond on Si, backed by two Si and one Ge", "passivant": "F", "place": "0.8 Å into the Si₀.₅Ge₀.₅ from interface 2, strained Si₀.₅Ge₀.₅(001) under SiO₂", "stack": "SiO₂ on strained Si₀.₅Ge₀.₅(001)", "series": ["one dangling bond's passivants (at H110, a dangling bond on Si, backed by two Si and one Ge) in a stack of SiO₂ on strained Si₀.₅Ge₀.₅(001), by the passivant", "F on the dangling bonds in a stack of SiO₂ on strained Si₀.₅Ge₀.₅(001)", "F, at the dangling bond that H110 leaves in a stack of SiO₂ on Si(001) (model 3), and in stacks of the same bonding, by the channel's share of Ge"], "model": "The clean cell has 208 atoms and is 10.9 × 10.9 Å in the plane. It repeats 18 Å of Si₀.₅Ge₀.₅ and 12 Å of amorphous SiO₂, with no vacuum. In the plane the Si₀.₅Ge₀.₅ has r²SCAN's lattice constant of Si (a = 5.444 Å). The alloy is ordered, but its atoms that bond to the film's anions are all Si, and so are those that bear H. Its band edges are those of a 16-atom cell, which in r²SCAN lay within 0.06 eV (about 10% of the gap) of the mean of six random 64-atom ones. The film is one small, fully bonded network of about 2.2 g/cm³, which stands in for the glass. The channel's atoms with one, two and three bonds to O number 2, 5 and 2 at interface 1, and 2, 5 and 0 at interface 2. The cell has the bonds of a model of SiO₂ on Si(001). That is one of 48 networks that were annealed by switching bonds under a model of springs, with six H atoms on chosen sorts of site. The learned potential PET-MAD relaxed the lowest, and r²SCAN chose among eight for a low energy, a clean gap, a small field in the channel and a usual density. The cell was aged until 47 anneals and pushes with PET-MAD proposed nothing that r²SCAN put 0.01 eV lower. r²SCAN then relaxed its atoms and its period. A real interface has many local structures, and this is only one. The disorder of so small a cell leaves a built-in field of about 0.5 V/nm in the film, in HSE06, which shifts its levels with depth.", "method": "Plane-wave PAW DFT in our DFT code, with waves that fade out about a cutoff of 510 eV and end at 561, the one k-point (¼, ¼, ¼) and 0.01 eV of Gaussian smearing. The meta-GGA r²SCAN and the screened hybrid HSE06 each relaxed all the atoms, at a fixed lattice. The learned potential PET-MAD, which knows no charge, relaxed 11 starts of the bare defect and 40 with the passivant, and proposed their forms. Rough neutral single points, and then the relaxed states' orbitals, suggested which charges could be stable with the Fermi level between about -1.6 and 2.5 eV on HSE06's scale below. No charge past ±4 was tried, nor past ±2 in a cell that differs from the clean one only by an O atom or an added H. r²SCAN relaxed the likeliest forms, and any that were built by rule, with the charge +1, 0 or −1 when bare and 0 with the passivant. In each charge that the passivated one held, it also relaxed any new form among the lowest two that another learned potential found from those forms and 32 or more distortions. For the passivated defect that search had two rounds, whose starts and forms are counted together, repeats included. The second had more and other distortions, and handed up to twice as many forms to r²SCAN. HSE06 relaxed the lowest of them, and further starts. Each charge's lowest state was then solved again with a free spin and a search for lower electronic states. A charge counts only if it stays at the defect, and its periodic images are removed by this study's own solution of Komsa and Pasquarello's model for layered dielectrics. The single points are only of the charges that HSE06 holds. So small a cell can't show a shallow level. A layer's band edges are calculated apart, in the same functional on a k-mesh, and lined up by the potential at its inner atoms. They are the bulk material's, and lack a thin layer's confinement, though a monolayer's are those of the lone sheet. A crystal's have r²SCAN's shift from spin–orbit coupling, which nothing else has, and a glass's lie in the tails of its bands. No energy has vibrations or temperature.", "known_errors": "Against 10 measured activation energies of H₂'s reaction with dangling bonds and of the H's loss, with zero-point terms, HSE06 was 0.35 eV off on average (16% of their size). That missed our marks, but beat predicting no change between like cases. The others' mean misses were: HISS 0.36 eV (17%), r²SCAN 0.39 eV (18%). At the Si and Ge of a channel, its barriers counted from H₂ in the gas were on average 0.33 eV too low (21%), and its energies to free an H atom 0.48 eV too high (18%). Some of the measured barriers count from H₂ dissolved in the oxide, which could move that first error by 0.1 eV (6%) either way. Those are all in Si, SiGe, SiC or SiO₂, and no other material's, passivant's or step's energy was checked. r²SCAN's anharmonic X–H stretches were on average 2.6% from 12 measured ones, some of them on free surfaces. That failed our check, as it did no better between like cases than predicting no change. Against 10 measured levels of dangling bonds at Si and SiC under SiO₂, HSE06 was 0.58 eV off on average (28% of the gap). That failed our check, as it did no better between like cases than predicting no change. On Si its +1/0 levels were on average 0.31 eV too low (28%), and its 0/−1 levels 0.13 eV too high (12%). On SiC those of a C adatom over a second-layer C, which may not be the measured centre, were 2.01 eV too high (62%). Against 46 measured levels of main-group defects in bulk crystals, placed in the middle of such stacks' channels, HSE06 gave a value for 43, and was 0.13 eV off on average (7% of the gap). That missed our marks, but beat predicting no change between like cases. Against 24 measured levels of transition metals placed likewise, HSE06 was 0.18 eV off on average (13% of the gap). That passed our check. Against 9 measured levels in insulators, which are less surely assigned, HSE06 gave a value for 7, and was 0.54 eV off on average (8% of the insulator's calculated gap), mostly too low. That missed our marks, but beat predicting no change between like cases. Against 36 measured valence offsets at insulators, HSE06 was 0.73 eV off on average (36% of their size), mostly too low. That missed our marks, but beat predicting no change between like cases. HSE06's isotropic hyperfine couplings were a median of 22% from 9 measured ones. That missed our marks, but beat predicting no change between like cases. This stack's HSE06 barrier for electrons from Si₀.₅Ge₀.₅ into amorphous SiO₂, as a mean over its interfaces, is 0.70 eV (23%) under one laboratory's measurement. A 4×4 k-mesh moved r²SCAN's formation energies of seven defects by up to 0.03 eV (about 1%) in a stack on Si that is 12 Å wide, and a Si vacancy's by 0.18 eV (about 5%) in one of 11 Å. The search for forms had one round unless the method says two, and it can miss a lower one, above all in a glass. After one round, a harder search put some charge over 0.1 eV lower in r²SCAN in 18 of 70 random defects, by 0.55 eV on average (19% of those formation energies) and up to 1.3. After two, a third round did so in 8 of 50 others, by 0.47 eV on average (23% of those formation energies) and up to 1.0. A state with fewer than two unpaired electrons had our DFT code's light search for lower electronic states, and its standard one lowered none of 180 such states. In 139 defects, VASP's r²SCAN levels on the same structures differed by 0.02 eV on average (0.8% of the first layer's HSE06 gap). In 73 cases drawn at random, a wider search from another seed found a passivated form over 0.1 eV lower in r²SCAN for 21, by up to 3.44 eV (74% of its binding energy). In 69 cases, VASP's r²SCAN binding energy on the same structures differed by 0.03 eV on average (0.5%).", "notes": ["The stack was built round an H atom at this site, so a larger passivant may have less room than one that was there as the insulator grew.", "In each charge the search preferred forms in which the passivant stays as a cap on that atom. One with other bonds can be lower.", "The lone interstitial: In HSE06's charge +1 it brings the new bonds Si55–F209 and Si64–F209. In HSE06's charge −1 it brings the new bond Si55–F209.", "Bare: At a level outside the gap of Si₀.₅Ge₀.₅, one of the two charges would in time give its carrier to those bands. It stays at the defect here, since this thin cell's gap is wider or its own atoms hold it.", "With the passivant: No other charge was run, as no form had an orbital at the defect that could take one in that range. This cell can't show a shallow level."], "conventions": "Edges, levels and orbitals count from each functional's own valence edge of Si₀.₅Ge₀.₅, where that layer comes nearest to the bare defect, though a lone interstitial inside that layer counts from the edge at its own place. A built-in field makes that edge vary with depth, which moves any energy that changes the charge. A binding energy is what it takes to remove the passivant, and a reaction energy is negative where passivation gives energy off. An energy at an edge or at mid-gap has the Fermi level there in Si₀.₅Ge₀.₅, and each defect in its lowest held charge. Atoms keep their numbers in the clean stack, added ones follow those, and z runs across the layers. Each near atom is at its periodic image nearest the defect, so a bond may cross the cell's edge. An IAO charge is an atom's charge in our DFT code's intrinsic atomic orbitals.", "band_edges_eV": {"HSE06": {"Si₀.₅Ge₀.₅": {"valence": 0.0, "conduction": 0.74}, "amorphous SiO₂": {"valence": -4.68, "conduction": 2.8}}, "HISS": {"Si₀.₅Ge₀.₅": {"valence": 0.0, "conduction": 0.98}, "amorphous SiO₂": {"valence": -5.21, "conduction": 3.33}}, "TASK": {"Si₀.₅Ge₀.₅": {"valence": 0.0, "conduction": 0.72}, "amorphous SiO₂": {"valence": -4.43, "conduction": 4.07}}, "r²SCAN": {"Si₀.₅Ge₀.₅": {"valence": 0.0, "conduction": 0.42}, "amorphous SiO₂": {"valence": -4.05, "conduction": 2.32}}, "G₀W₀ from HSE06, in the bulk crystal, on HSE06's scale, with no like correction to the defect's levels": {"known_error": "G₀W₀'s edges aren't shown to be better than the hybrids'. It has no vertex terms or vibrations, its gap of Si is 1.41 eV, or 26% over the 1.12 measured at room temperature, and a start from r²SCAN made seven crystals' gaps 6 to 15% narrower.", "Si₀.₅Ge₀.₅": {"valence": -0.55, "conduction": 0.43}}}, "binding_energy_eV": {"against a free F atom": {"with both in charge 0": {"HSE06": 5.51, "HISS": 5.64, "r²SCAN": 5.67}, "at the valence edge": {"HSE06": 5.51, "HISS": 5.64, "r²SCAN": 5.67}, "at mid-gap": {"HSE06": 5.51, "HISS": 5.64, "r²SCAN": 5.66}, "at the conduction edge": {"HSE06": 5.18, "HISS": 5.38, "r²SCAN": 5.45}}, "against interstitial F, as found at one place 8.4 Å into the Si₀.₅Ge₀.₅": {"at the valence edge, where HSE06 gives that the charge +1": {"HSE06": 2.65, "r²SCAN": 2.79}, "at mid-gap, where HSE06 gives that the charge −1": {"HSE06": 3.0, "r²SCAN": 2.84}, "at the conduction edge, where HSE06 gives that the charge −1": {"HSE06": 2.31, "r²SCAN": 2.42}}}, "reaction_energy_at_mid-gap_eV": {"exchanging atoms with F₂ molecules": {"HSE06": -4.73, "HISS": -4.99, "r²SCAN": -4.81}, "from HF, giving off 1/2 H₂": {"HSE06": -1.82, "HISS": -1.95, "r²SCAN": -1.99}}, "effect on the gap of Si₀.₅Ge₀.₅": {"bare, it has a deep level in the gap; with the passivant, it is neutral across the gap": ["HSE06", "HISS", "r²SCAN"]}, "lowest_held_charges_as_the_Fermi_level_rises_through_that_gap": {"bare": {"HSE06": ["0", "−1"], "HISS": ["0", "−1"], "TASK": ["0", "−1"], "r²SCAN": ["0", "−1"]}, "passivated": {"HSE06": ["0"], "HISS": ["0"], "r²SCAN": ["0"]}}, "charge_transition_levels_eV": {"bare": {"+1/0": {"HSE06": -0.44, "HISS": -0.41, "TASK": -0.66}, "0/−1": {"HSE06": 0.41, "HISS": 0.72, "TASK": 0.32, "r²SCAN": 0.2}}, "passivated": "No deep level was found."}, "agreement_of_the_functionals": {"spread_of_the_binding_energy_at_mid-gap": "0.15 eV, or 3% of HSE06's binding energy", "all_give_the_reaction_with_the_elements_one_sign": true, "all_give_one_effect_on_the_gap": true}, "bare_at_mid-gap_in_HSE06": [{"charge": "0", "net_spin_moment_mu_B": 1, "atoms": [{"atom": "Si7", "bonds_angstrom": {"Si16": 2.35, "Ge15": 2.381, "Si8": 2.4}, "bond_angles_degrees": [106.2, 108.3, 111.8], "iao_charge": 0.01, "iao_charge_in_the_clean_stack": 0.12}], "largest_move_of_a_host_atom_angstrom": {"within 5 Å": 0.1, "beyond": 0.06}, "hirshfeld_spins": {"Si7": 0.57}, "hyperfine_couplings_MHz": [{"atom": "Si7", "isotope": "Si-29", "isotropic": -310.5, "principal_values": [-448.6, -242.9, -239.9]}, {"atom": "Si23", "isotope": "Si-29", "isotropic": -38.9, "principal_values": [-44.3, -36.7, -35.7]}, {"atom": "Si8", "isotope": "Si-29", "isotropic": -22.0, "principal_values": [-33.9, -17.1, -15.1]}, {"atom": "Ge24", "isotope": "Ge-73", "isotropic": -19.0, "principal_values": [-21.0, -18.4, -17.7]}], "localised_orbitals": [{"eV": 0.74, "spin": "down", "filling": 0.0, "share_on_the_near_atoms": 0.71, "largest_shares": {"Si7": 0.38, "Si8": 0.07}}], "included_correction_for_periodic_images_eV": 0.0}], "passivated_in_HSE06": [{"charge": "0", "net_spin_moment_mu_B": 0, "atoms": [{"atom": "F209", "bonds_angstrom": {"Si7": 1.608}, "iao_charge": -0.53}, {"atom": "Si7", "bonds_angstrom": {"F209": 1.608, "Si16": 2.378, "Ge15": 2.381, "Si8": 2.409}, "bond_angles_degrees": [101.5, 107.8, 107.8, 108.9, 110.8, 119.5], "iao_charge": 0.64, "iao_charge_in_the_clean_stack": 0.12}], "new_bonds_angstrom": {"Si7–F209": 1.61}, "largest_move_of_a_host_atom_angstrom": {"within 5 Å": 0.11, "beyond": 0.04}, "included_correction_for_periodic_images_eV": 0.0, "near_atoms_angstrom": {"Si7": [0.18, 0.06, 0.78], "F209": [-0.18, -0.06, -0.78], "Si8": [1.85, 1.8, 0.74], "Ge15": [-1.71, 0.9, 1.95], "Si16": [0.98, -1.85, 1.96], "O175": [-2.1, -2.11, -0.35], "O185": [2.05, 2.27, -0.84], "O186": [-0.27, -2.22, -2.26], "Si128": [-1.84, -2.04, -1.96], "O167": [-2.45, -0.66, -2.54], "O146": [2.31, -1.47, -2.33], "O170": [-0.97, 2.69, -2.63], "O161": [-2.77, 2.73, -0.71], "Si116": [1.12, -2.32, -3.06], "Si23": [-0.44, 2.23, 3.47], "Ge24": [2.37, -0.53, 3.39], "Si14": [0.96, 3.5, 2.1], "Ge11": [3.72, 0.89, 1.94], "O159": [0.08, 0.88, -4.39]}}], "run_times": ["r²SCAN relaxation in our DFT code, 42 runs (207 to 209 atoms): 57 to 904 s each on 16 vCPUs (AMD EPYC, AMD EPYC 9755, Intel Xeon, Intel Xeon 6975P-C).", "search of the defect's forms with the learned potential PET-MAD, 5 runs (207 to 209 atoms): 124 to 326 s each on 16 vCPUs (AMD EPYC, Intel Xeon).", "r²SCAN single point with a search for lower states in our DFT code, 10 runs (207 to 209 atoms): 113 to 323 s each on 16 vCPUs (AMD EPYC, Intel Xeon, Intel Xeon 6975P-C).", "r²SCAN rough single points on the proposed forms in our DFT code, 6 runs (207 to 209 atoms): 33 to 231 s each on 16 vCPUs (AMD EPYC, Intel Xeon).", "HSE06 relaxation in our DFT code, 9 runs (208 to 209 atoms): 239 to 5,089 s each on 16 vCPUs (AMD EPYC, AMD EPYC 9755, Intel Xeon, Intel Xeon 6975P-C).", "HSE06 single point with a search for lower states in our DFT code, 3 runs (207 to 208 atoms): 31 to 39 s each on one H200.", "HSE06 relaxation in our DFT code (207 atoms): 25 s on one H200.", "HSE06 relaxation in our DFT code, 2 runs (207 atoms): 15 to 22 s each on one H100.", "HSE06 single point with a search for lower states in our DFT code (207 atoms): 37 s on one H100.", "HISS single point with a search for lower states in our DFT code, 3 runs (207 to 208 atoms): 53 to 64 s each on one H100.", "HISS single point with a search for lower states in our DFT code (207 atoms): 49 s on one H200.", "TASK single point with a search for lower states in our DFT code, 4 runs (207 to 208 atoms): 99 to 520 s each on 16 vCPUs (AMD EPYC).", "relaxations with a learned potential, and not DFT, 8 runs (208 to 209 atoms): 4 to 9 s each on one shared H100.", "HSE06 single point with a search for lower states in our DFT code, 4 runs (208 to 209 atoms): 578 to 1,014 s each on 32 vCPUs (AMD EPYC, Intel Xeon).", "HISS single point with a search for lower states in our DFT code (208 atoms): 816 s on 32 vCPUs (Intel Xeon)."]}